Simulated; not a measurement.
{"formula": "Zr(HPO3)2", "space_group": "P-3m1", "property": "relaxed structure and formation energy", "method": {"name": "r²SCAN+rVV10", "program": "dft", "known_error": "On layered crystals in our tests, it missed measured formation enthalpies by 0.08 eV per atom and volumes by 1.9% on average. Its competing phases and elements may have used one too. Put on one zero, their energies agreed within 0.13 meV per atom in nine of ten, but about one magnetic run in fifty ended in another state."}, "notes": ["The hull is built from a list of measured and predicted phases of these elements, in the same method. Most of those were relaxed by a learned potential and then loosely by DFT, which in a few left the potential's cell as it was.", "In our tests the cohesive energies of 22 transition metals missed by 0.4 eV per atom on average, and a compound carries its elements' errors in proportion.", "The gap in r²SCAN+rVV10 is typically 20 to 30% too narrow, by our tests."], "caution": "Some of these results are doubtful; see the notes after them.", "values": {"formation_energy_eV_per_atom": -2.333, "energy_above_hull_meV_per_atom": 0, "cohesive_energy_eV_per_atom": 5.5, "band_gap_eV": 4.85, "gap_is_direct": true, "least_direct_gap_eV": 4.85, "density_g_per_cm3": 3.08, "volume_Å3_per_atom": 12.32, "magnetic_order": "none", "dimensions_of_bonding": 2, "is_polar": false, "nearest_neighbours_Å": {"H–P": 1.4, "P–O": 1.52, "Zr–O": 2.07}, "neighbours": {"Zr": "6 O at 2.07 Å [ZrO₆ octahedron]", "H": "1 P at 1.40 Å", "P": "1 H at 1.40 Å and 3 O at 1.52 Å", "O": "1 P at 1.52 Å and 1 Zr at 2.07 Å (P–O–Zr 162°)"}, "lowest_mixture_of_other_formulas": [{"formula": "ZrP2O7", "space_group": "P2_1/c", "share_of_atoms": 0.545, "formation_energy_eV_per_atom": -2.881, "structure_is_by_analogy": true}, {"formula": "Zr2O(PO4)2", "space_group": "Cmce", "share_of_atoms": 0.236, "formation_energy_eV_per_atom": -3.123, "structure_is_from": "the Materials Project"}, {"formula": "PH3", "space_group": "Pnma", "share_of_atoms": 0.145, "formation_energy_eV_per_atom": -0.027, "structure_is_from": "our own calculations"}, {"formula": "H2", "space_group": "I4/mmm", "share_of_atoms": 0.073, "formation_energy_eV_per_atom": -0.004, "structure_is_from": "the Materials Project"}], "energy_above_that_mixture_meV_per_atom": -19}, "measured": ["Measured at an unlisted temperature: a = 5.418 Å and c = 5.579 Å (Alberti et al., Journal of Solid State Chemistry 63, 455, 1986; COD 1529538). The relaxed volume is 4.4% smaller. In the measured cell, the relaxed fractional coordinates put every atom but H within 0.07 Å of its measured place, and every H within 0.13 Å. A measured place of H is often rough, above all where it was found with X-rays, which hardly see H and put it too near the atom that it is bonded to.", "Measured: volume 12.89 Å³/atom (diffraction)."], "structure": {"cell": {"a": 5.466, "c": 5.241}, "sites": [["Zr", "1a", 0, 0, 0], ["H", "2d", "1/3", "2/3", 0.4232], ["P", "2d", "1/3", "2/3", 0.6895], ["O", "6i", 0.1796, 0.8204, 0.7746]], "relaxed_in": "r²SCAN+rVV10", "before_relaxation": {"source": "a measured one from the Crystallography Open Database", "space_group": "P-3m1", "cell": {"a": 5.418, "c": 5.579}, "sites": [["Zr", "1a", 0, 0, 0], ["H", "2d", "1/3", "2/3", 0.446], ["P", "2d", "1/3", "2/3", 0.702], ["O", "6i", 0.18, 0.82, 0.786]]}}, "notes_on_the_results": {"notes": ["DFT reaches this structure both by itself and after a learned potential has taken the relaxation's first steps. Its relaxation looked for no distortion of lower symmetry, except any that an order of spins or orbitals brings. A separate calculation of its harmonic phonons, in the same method, gave an imaginary mode. That may mean that the crystal would distort at 0 K. These values are for the structure as given.", "Its cell's c ends 6% shorter than in the measured structure from which it began. The calculation leaves out thermal and zero-point expansion.", "Through its 6 O, Zr shares corners with 6 P. Through its 1 H and 3 O, P shares corners with 3 Zr.", "The strongest bonds, judged by their lengths, form layers, and the shortest contact between those is H–O at 2.93 Å. Between atoms other than H it is O–O at 3.34 Å.", "The formation energy is relative to ω-Zr (lower in r²SCAN+rVV10 than its usual form), H₂ molecules, black P (measured enthalpies usually start from red P or else from white P, which lies higher) and O₂ molecules.", "Another structure of this formula, one from the Materials Project in space group P-3, is level with the crystal, and has nearly the same volume.", "No moments survive from a start with parallel spins.", "The band gap is direct, at Γ."]}, "run_times": {"relaxation_and_ground_state": ["r²SCAN+rVV10 single point, 2 runs (11 atoms, spin-polarised): 8 s (72 k-points) and 8 s (100 k-points) on 4 vCPUs (AMD EPYC).", "r²SCAN+rVV10 relaxation, 4 runs (11 atoms): from 7 s (5×5×5 k-mesh, 2 steps) to 12 s (72 k-points, 9 steps) on 4 vCPUs (AMD EPYC), summing to 37 s.", "r²SCAN+rVV10 relaxation (11 atoms, 336 k-points, 2 steps): 5 s on 16 vCPUs (AMD EPYC).", "r²SCAN+rVV10 single point with band energies, 2 runs (11 atoms, 5×5×5 k-mesh): 5 s (bands at 3 k-points) and 6 s (bands at 74 k-points) on 4 vCPUs (AMD EPYC).", "Together these used 5.6 vCPU-minutes."]}}